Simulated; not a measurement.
{"film": "amorphous In₂O₃", "defect": "an oxygen vacancy", "method": "Plane-wave PAW DFT in VASP 6.6.1, with the potentials In_d, Ga_d_GW, Zn, O and H, at 450 eV, in a periodic amorphous cell of about 72 metal atoms, made self-consistent at the one k-point (¼, ¼, ¼). Each run begins with a rough one in PBEsol, which in a charged cell gives a BRMIX warning, as it starts from neutral atoms. Every run is a single point at a structure that r²SCAN relaxed in our DFT code, in a cell that a learned potential had quenched. A defect's structure is a minimum from a search about one site. It needn't be the lowest there, nor its charge the stable one. The cell has one defect for about 100 O, and a uniform background cancels any charge. Its O are matched to the perfect film's by the least movement, which also names any vacant site, and a distance from the defect is from the nearest of that site and its H. r²SCAN and LAK are meta-GGAs, and HSE06 is a screened hybrid. A quadrupole coupling, as NMR sees it, is C_Q = eQV_zz/h, where V_zz is the largest principal value in size of the electric field gradient at the nucleus, with the atoms at rest and no spin. η is that tensor's asymmetry, from 0 to 1, and near 1 the sign of C_Q means little. Q is 2.85783 for ²H, −25.58 for ¹⁷O, 772 for ¹¹⁵In, 107 for ⁷¹Ga and 122 for ⁶⁷Zn, in mb (Pyykkö, Mol. Phys. 116, 1328, 2018), the last good to 8%. The cores are frozen, so their polarisation is left out. The atoms described are any H, any hydroxyl's O, the nearest metal to any H on metal and, where electrons are trapped, the nearby metal or pair of metals whose spheres gain most s electrons in r²SCAN. Beside an H, those must also match the metals that hold the electrons in our DFT code. If that leaves no O or no metal, the most changed one is added, which is that within 4 Å whose 1s level the defect moves most, up or down. In, Ga and Zn count as bonded to O within 2.65, 2.35 and 2.5 Å, and to H within 2.45, 2.2 and 2.25, and H to O within 1.3.", "film's_making": "The film is modelled by 7 cubic, periodic and stoichiometric cells of 180 atoms, with no surface and no hydrogen of their own. A learned potential cooled each from a melt, at 30 K/ps from 1,900 to 700 K, at no pressure. Most compositions were cooled more slowly, but those like this one then tend to crystallise. 5 more of this film's cells were dropped for beginning to crystallise. r²SCAN relaxed the cells to zero pressure, though a cube keeps a shear stress of about 1 GPa, and aged them: it put a vacancy (neutral, and +2) or a proton at each O, or a hydride beside each metal atom, relaxed, undid that and relaxed again, and kept any form that was over 0.04 eV lower with no O–O or metal–metal bond. A wider search can still find lower ones. A sputtered or ALD film isn't made so, and its structure may differ.", "known_errors": "Against PySCF's r²SCAN with all electrons in 11 small molecules, the gradients at In, Ga and Zn were on average 10 to 12% too small with the usual potentials, and 2 to 4% with semicore ones, which free the next s and p shells. With either they were about 4% too small at O, and 3% too large at H. In four cells of amorphous InGaZnO₄, semicore potentials raised In's by 10%, Ga's by 9% and Zn's by 4%. No value here is corrected for that. In five defects' cells with the usual potentials, a cutoff of 600 eV or four k-points moved an element's in r²SCAN by under 1% on average. No larger cell was tried, and no second code has repeated a film.", "lab_check": "Against seven measured couplings of Zn, Ga and O in crystalline oxides and hydroxides, r²SCAN's median miss was 20%, which misses our bar of 15%, LAK's 20% and HSE06's 18%. r²SCAN's were 20 to 26% too small at three Ga, 43% at the one Zn, and up to 17% too large at three O. With semicore potentials, which we tried afterwards, its median miss was 18%. We found none at In or H, or in a film.", "series": "Quadrupole couplings: oxygen vacancies in amorphous In₂O₃", "cell": {"name": "cell 4, site 104", "atoms_with_no_defect": "In72 O108", "side_Å": 13.44, "film's_density_g/cm³": 6.77}, "charge": "0", "metals_about_the_vacant_site_in_the_perfect_film": "In4", "atoms_within_4_Å_of_the_defect_or_described_below,_by_their_numbers_in_this_cell,_xyz_in_Å": "the vacant site: 0.00 0.00 0.00; In 48: 0.71 1.86 -0.01; In 25: 1.49 -1.04 -0.84; In 42: -2.31 -0.43 -0.08; O 176: 1.54 0.87 1.80; In 30: 0.41 -0.78 2.51; O 168: -1.49 -1.37 1.81; O 88: -1.71 -1.50 -1.86; O 144: -1.07 2.68 -0.80; O 99: -2.55 1.09 1.37; O 91: 1.74 -2.07 1.56; O 146: 1.41 -0.10 -2.79; O 82: 0.60 -2.96 -0.84; O 103: 3.48 -0.15 -0.52; O 126: -3.28 1.10 -1.29; O 162: 2.09 2.75 -1.34; O 92: 0.67 3.48 1.45; O 134: -0.35 0.66 3.89; In 28: 3.68 0.50 1.47; In 66: -2.06 2.26 -2.57", "about_this_form": ["In r²SCAN this form's highest filled level lies over the conduction edge or within 0.3 eV of it, so in a larger cell the band may take its electrons."], "nuclei": [{"nucleus": "¹⁷O of atom 168", "is": "the most changed O within 4 Å", "neighbours_(and_how_many_O_each_metal_has)": "In at 2.10 Å (5 O), In at 2.17 Å (5 O), In at 2.27 Å (5 O), In at 2.39 Å (6 O)", "from_the_defect_Å": 2.72, "in_the_perfect_film": "In at 2.10 Å (5 O), In at 2.12 Å (5 O), In at 2.30 Å (6 O), In at 2.30 Å (6 O)", "moved_from_there_Å": 0.12, "in_the_perfect_film_in_r²SCAN": {"C_Q_MHz": 2.16, "η": 0.22}, "C_Q_MHz": {"r²SCAN": 3.16, "LAK": 2.97, "HSE06": 3.3}, "η": {"r²SCAN": 0.4, "LAK": 0.43, "HSE06": 0.42}}, {"nucleus": "¹¹⁵In of atom 25", "is": "a metal with a share of the trapped electrons", "neighbours": "O at 2.12, 2.16, 2.21, 2.35 and 2.63 Å; nearest metal In at 3.11 Å", "from_the_defect_Å": 2.0, "in_the_perfect_film": "O at 2.09, 2.13, 2.14, 2.16, 2.28 and 2.60 Å; nearest metal In at 3.23 Å", "moved_from_there_Å": 0.15, "s_electrons_gained_in_r²SCAN": 0.08, "in_the_perfect_film_in_r²SCAN": {"C_Q_MHz": 164, "η": 0.84}, "C_Q_MHz": {"r²SCAN": -162, "LAK": -152, "HSE06": -160}, "η": {"r²SCAN": 0.45, "LAK": 0.61, "HSE06": 0.59}}, {"nucleus": "¹¹⁵In of atom 48", "is": "a metal with a share of the trapped electrons", "neighbours": "O at 2.11, 2.11, 2.17 and 2.22 Å; nearest metal In at 3.11 Å", "from_the_defect_Å": 1.99, "in_the_perfect_film": "O at 2.08, 2.11, 2.13, 2.14 and 2.23 Å; nearest metal In at 3.13 Å", "moved_from_there_Å": 0.18, "s_electrons_gained_in_r²SCAN": 0.08, "in_the_perfect_film_in_r²SCAN": {"C_Q_MHz": 69, "η": 0.6}, "C_Q_MHz": {"r²SCAN": -77, "LAK": 81, "HSE06": -86}, "η": {"r²SCAN": 0.97, "LAK": 0.96, "HSE06": 0.98}}], "other_atoms_within_4_Å": {"columns": "the atom (and its neighbours), its distance from the defect in Å, C_Q in MHz in the perfect film in r²SCAN, the same here in r²SCAN, LAK and HSE06, and η here in r²SCAN", "rows": ["In 42 (5 O, was 6 O) 2.35 190 228 224 242 0.92", "O 176 (In4) 2.53 -1.65 1.12 1.08 -1.23 0.83", "In 30 (5 O) 2.66 265 -194 -191 -202 0.91", "O 88 (In3) 2.94 6.00 5.97 5.63 6.27 0.76", "O 144 (In3) 3.00 6.11 6.21 5.79 6.40 0.16", "O 99 (In3) 3.10 4.37 4.57 4.20 4.82 0.35", "O 91 (In4) 3.12 -1.83 -1.49 -1.41 -1.64 0.23", "O 146 (In3) 3.13 2.62 2.74 2.48 2.74 0.43", "O 82 (In4) 3.14 0.89 0.91 0.80 0.94 0.82", "O 103 (In4) 3.52 -2.10 -2.33 -2.25 -2.53 0.66", "O 126 (In4) 3.69 -1.86 -1.89 -1.76 -2.01 0.27", "O 162 (In4) 3.70 -2.18 -1.85 -1.64 -1.87 0.33", "O 92 (In4) 3.82 -2.28 -2.36 -2.16 -2.55 0.56", "O 134 (In4) 3.96 -2.00 -2.41 -2.31 -2.55 0.50", "In 28 (5 O) 3.99 -149 -181 -178 -191 0.47", "In 66 (5 O) 3.99 152 -160 -159 -170 0.99"]}, "run_times": ["r²SCAN ground state, with core levels and field gradients, in VASP, 2 runs (179 to 180 atoms): 702 to 721 s each on 16 vCPUs (AMD EPYC).", "LAK ground state, with core levels and field gradients, in VASP (179 atoms): 811 s on 16 vCPUs (AMD EPYC).", "HSE06 ground state, with core levels and field gradients, in VASP (179 atoms): 2,727 s on 16 vCPUs (AMD EPYC)."]}